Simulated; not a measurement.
{"material": "amorphous Si₇₇C₁₅H₈ at 2.190 g/cm³", "family": "covalent amorphous films", "design": {"base": "Si", "second": "C", "second_percent": 15, "third": "H", "third_percent": 8, "fourth": null, "fourth_percent": 0, "packing": 93}, "nominal_atomic_percent": {"C": 15.0, "H": 8.0, "Si": 77.0}, "method": "One cell of this glass, which learned potentials quenched from the melt and DFT then relaxed. One cell's values scatter about the glass's. Springs hindered gas molecules from forming while it was hot, and where there is Si they also hinder any O from bonding to C or H. The density is an input. So fast a quench leaves far more dangling bonds than a real film has, and the composition may really crystallise or unmix. VASP then calculated the cells in r²SCAN+rVV10 at one k-point, without spin. A cell counts as relaxed if no force is over 0.15 eV/Å. A learned potential proposes how the ions follow a strain or a field, and directions in which it slides are pinned. That can leave one cell's modulus a fifth too high. The moduli are Voigt's averages, an upper bound. Neighbours are counted within 0.4 Å of the sum of their covalent radii but not across four-membered rings, and their means are over the atoms other than hydrogen. The mean bond length averages each kind of bond's median, and leaves out bonds to hydrogen. The formation energy is from the elements' crystals and molecules, whose runs had their own cutoff and k-meshes, with no correction. The electrons' responses are plain r²SCAN's. The spectrum is of independent electrons on a finer mesh, with the empty bands raised by HSE06's shift. The index is at 633 nm, from ε∞ in a finite field, with that spectrum's dispersion. A defect's absorption can pull a cell's index below √ε∞.", "check_against_measurements": {"summary": "Against measurements on deposited films, at their measured densities, this method's mean error, and its root-mean-square error in a change, were: Young's modulus 15% high and 31% (9 cases, and 4 with no value); index 31% high and 76% (10 cases, and 7 with no value); dielectric constant κ 4% low and 23% (13 cases, and 1 with no value). Over amorphous materials of all sorts, they were 1% high and 2% for 50 bond lengths, and 1% high and 13% for 53 coordination numbers. The index did no better than predicting no change. No formation energy or thermal conductivity was compared.", "properties": {"Young's modulus": {"bar": "missed, with an error in a change of 31%, against a bar of 22% and 143% for predicting no change", "least_change_taken_as_resolved": "37%"}, "dielectric constant κ": {"bar": "missed, with an error in a change of 23%, against a bar of 15% and 40% for predicting no change", "least_change_taken_as_resolved": "27%"}, "mean bond length": {"bar": "missed, with an error in a change of 2.7% among films, against a bar of 2% and 22% for predicting no change", "least_change_taken_as_resolved": "4%"}, "mean coordination number": {"bar": "missed, with an error in a change of 13% (15% among films), against a bar of 10% and 69% for predicting no change", "least_change_taken_as_resolved": "17%"}}, "failed": {"refractive index": "an error in a change of 76%, against a bar of 3.5% and 18% for predicting no change"}}, "atoms_in_the_cell": {"C": 16, "H": 10, "Si": 84}, "density_g_per_cm3": 2.19, "youngs_modulus_gpa": 105.609, "mean_coordination": 3.89, "mean_bond_length_angstrom": 2.223, "formation_energy_ev_per_atom": 0.255, "pressure_gpa": -3.05, "bulk_modulus_gpa": 63.029, "shear_modulus_gpa": 43.256, "electronic_dielectric_constant": 12.766, "hse06_gap_between_levels_at_gamma_ev": 0.781, "failures": ["It gave no ions' response. The learned potential, which proposes the ions' moves, kept sliding into other minima."], "structure_from_the_learned_potential": {"cubic_cell_side_angstrom": 12.477, "positions_angstrom": {"C": [[7.848, 6.208, 6.248], [5.04, 2.073, 8.255], [2.565, 3.032, 6.399], [6.964, 4.31, 3.784], [6.041, 6.05, 8.88], [9.2, 3.506, 5.536], [1.605, 7.488, 4.612], [3.008, 4.646, 8.52], [5.231, 4.418, 6.292], [7.038, 1.852, 5.809], [3.101, 5.085, 4.264], [7.773, 3.624, 7.851], [10.572, 5.283, 7.666], [8.457, 1.63, 2.932], [3.748, 7.031, 6.864], [5.587, 6.912, 4.424]], "H": [[0.591, 4.28, 4.375], [4.278, 2.702, 10.83], [7.305, 10.374, 3.985], [10.202, 0.362, 9.794], [9.988, 7.13, 4.724], [0.496, 3.23, 12.393], [4.964, 9.355, 5.791], [10.714, 1.374, 1.196], [3.816, 6.233, 0.248], [2.981, 11.187, 5.614]], "Si": [[7.926, 11.24, 5.037], [11.127, 4.114, 9.097], [1.692, 11.468, 8.609], [0.387, 8.14, 7.573], [10.607, 0.786, 6.961], [5.163, 7.889, 6.014], [12.243, 10.244, 8.334], [3.478, 10.716, 0.536], [6.689, 9.788, 10.176], [2.564, 9.062, 11.625], [7.853, 2.802, 4.379], [9.568, 2.62, 1.719], [0.077, 5.684, 10.264], [4.519, 5.516, 7.725], [4.226, 2.276, 3.174], [3.235, 2.774, 8.172], [9.471, 6.659, 11.651], [11.231, 6.811, 8.628], [8.887, 9.679, 6.485], [0.175, 9.05, 12.145], [1.104, 1.932, 0.348], [6.181, 3.003, 7.033], [4.855, 10.351, 2.429], [6.73, 1.002, 11.953], [1.568, 4.505, 3.26], [7.181, 7.016, 12.384], [8.642, 2.219, 6.81], [2.619, 9.825, 2.639], [6.219, 0.199, 5.639], [8.096, 10.772, 1.421], [0.815, 11.036, 3.41], [10.871, 3.713, 4.794], [2.822, 1.542, 11.323], [7.153, 7.522, 3.494], [10.506, 4.699, 2.687], [1.691, 1.28, 9.311], [6.426, 5.408, 5.209], [12.266, 2.055, 8.09], [12.146, 10.823, 1.332], [9.462, 0.213, 3.763], [0.871, 0.838, 4.049], [10.183, 10.722, 2.624], [8.682, 7.61, 5.261], [2.378, 5.929, 9.738], [3.84, 3.638, 5.181], [4.467, 12.386, 11.653], [9.782, 8.152, 9.845], [1.934, 2.288, 2.542], [8.03, 8.931, 8.508], [8.884, 4.81, 6.86], [1.708, 4.618, 7.017], [6.673, 8.887, 1.676], [5.308, 0.124, 3.376], [8.133, 5.413, 2.721], [4.9, 0.231, 7.679], [7.178, 0.521, 2.001], [4.239, 6.162, 3.243], [5.831, 7.306, 10.446], [1.486, 1.555, 6.223], [11.23, 1.394, 4.768], [12.459, 7.702, 5.327], [11.859, 6.728, 12.325], [5.544, 4.233, 2.466], [7.106, 4.435, 9.403], [11.524, 9.879, 4.539], [2.537, 6.3, 5.593], [11.713, 0.383, 0.251], [10.855, 10.899, 6.622], [2.64, 7.79, 8.213], [6.872, 7.165, 7.555], [11.251, 9.904, 10.415], [9.159, 4.477, 10.632], [10.259, 11.969, 11.008], [8.275, 3.006, 12.276], [4.942, 11.203, 9.583], [2.802, 12.162, 6.739], [3.069, 9.802, 9.452], [7.018, 4.791, 0.73], [5.683, 2.533, 10.022], [8.013, 11.404, 11.603], [0.115, 6.045, 2.028], [11.894, 5.253, 6.297], [3.664, 6.965, 11.426], [2.065, 7.522, 2.855]]}}, "structure_relaxed_by_dft": {"cubic_cell_side_angstrom": 12.477, "positions_angstrom": {"C": [[7.853, 6.205, 6.236], [5.061, 2.077, 8.27], [2.551, 3.027, 6.484], [6.945, 4.316, 3.785], [6.043, 6.046, 8.896], [9.201, 3.493, 5.54], [1.696, 7.591, 4.649], [2.998, 4.646, 8.573], [5.218, 4.433, 6.311], [7.016, 1.863, 5.796], [3.061, 5.076, 4.293], [7.773, 3.63, 7.847], [10.577, 5.265, 7.678], [8.462, 1.643, 2.928], [3.761, 7.021, 6.887], [5.568, 6.911, 4.415]], "H": [[0.544, 4.226, 4.41], [4.505, 3.051, 10.794], [7.264, 10.374, 3.97], [10.214, 0.446, 9.806], [9.986, 7.144, 4.722], [0.852, 3.153, 12.176], [4.963, 9.352, 5.789], [10.674, 1.395, 1.234], [3.855, 6.299, 0.272], [3.112, 11.274, 5.477]], "Si": [[7.899, 11.238, 5.025], [11.151, 4.09, 9.116], [1.708, 11.407, 8.472], [0.372, 8.13, 7.564], [10.568, 0.75, 6.976], [5.161, 7.89, 6.017], [12.237, 10.232, 8.296], [3.179, 10.904, 0.38], [6.708, 9.79, 10.134], [2.498, 9.079, 11.582], [7.846, 2.819, 4.389], [9.542, 2.682, 1.736], [0.079, 5.684, 10.298], [4.513, 5.513, 7.754], [4.211, 2.297, 3.221], [3.251, 2.761, 8.274], [9.481, 6.697, 11.64], [11.259, 6.799, 8.647], [8.863, 9.679, 6.461], [0.137, 9.06, 12.13], [1.127, 1.87, 0.424], [6.178, 3.015, 7.027], [4.746, 10.49, 2.235], [6.86, 1.062, 11.956], [1.52, 4.489, 3.297], [7.163, 6.992, 12.355], [8.622, 2.216, 6.823], [2.572, 9.829, 2.58], [6.209, 0.2, 5.633], [8.091, 10.802, 1.396], [0.793, 11.051, 3.396], [10.883, 3.667, 4.808], [2.531, 0.586, 11.609], [7.116, 7.548, 3.476], [10.499, 4.744, 2.763], [1.706, 1.109, 9.397], [6.409, 5.412, 5.214], [12.272, 1.917, 8.169], [12.117, 10.843, 1.329], [9.443, 0.203, 3.769], [0.856, 0.828, 4.099], [10.153, 10.715, 2.606], [8.668, 7.62, 5.238], [2.374, 5.963, 9.773], [3.809, 3.651, 5.239], [4.742, 12.418, 11.583], [9.807, 8.173, 9.829], [1.912, 2.286, 2.601], [8.054, 8.926, 8.49], [8.885, 4.804, 6.849], [1.694, 4.633, 7.056], [6.649, 8.927, 1.612], [5.312, 0.165, 3.359], [8.128, 5.421, 2.73], [4.921, 0.239, 7.67], [7.168, 0.558, 1.951], [4.214, 6.133, 3.248], [5.831, 7.332, 10.436], [1.498, 1.529, 6.268], [11.209, 1.356, 4.792], [0.023, 7.729, 5.298], [11.847, 6.726, 12.343], [5.524, 4.228, 2.463], [7.132, 4.42, 9.417], [11.525, 9.875, 4.534], [2.532, 6.315, 5.631], [11.666, 0.428, 0.283], [10.835, 10.884, 6.597], [2.627, 7.782, 8.205], [6.889, 7.155, 7.553], [11.256, 9.948, 10.392], [9.197, 4.521, 10.62], [10.263, 12.012, 10.991], [8.335, 3.039, 12.235], [4.954, 11.183, 9.535], [2.861, 12.154, 6.663], [3.058, 9.788, 9.409], [7.023, 4.769, 0.73], [5.718, 2.539, 10.06], [8.027, 11.414, 11.576], [0.058, 6.035, 2.073], [11.909, 5.2, 6.317], [3.667, 7.014, 11.445], [2.087, 7.53, 2.89]]}}, "run_times": ["melt and quenches on learned NEPs in LAMMPS, and an anneal on PET-MAD-S 1.6, 6 runs (105 to 110 atoms): 3,379 to 4,289 s each on 4 vCPUs (AMD EPYC).", "r²SCAN+rVV10 relaxation in VASP, 6 runs (105 to 110 atoms): 366 to 1,423 s each on 16 vCPUs (AMD EPYC, Intel Xeon).", "r²SCAN response to a field in VASP, with no result, 2 runs: 57 to 76 s each on 16 vCPUs (Intel Xeon).", "r²SCAN+rVV10 elastic constants in VASP, 6 runs (105 to 110 atoms): 937 to 2,187 s each on 16 vCPUs (AMD EPYC, Intel Xeon).", "HSE06 levels in VASP, 4 runs (105 to 110 atoms): 118 to 738 s each on 16 vCPUs (AMD EPYC, Intel Xeon).", "r²SCAN optical spectrum in VASP, 4 runs (105 to 110 atoms): 410 to 1,276 s each on 16 vCPUs (AMD EPYC, Intel Xeon).", "r²SCAN response to a field in VASP, 2 runs (105 to 110 atoms): 998 to 2,718 s each on 16 vCPUs (AMD EPYC, Intel Xeon).", "r²SCAN+rVV10 force constants in VASP (105 atoms): 934 s on 16 vCPUs (AMD EPYC).", "r²SCAN+rVV10 force constants in VASP, with no result: 544 s on 16 vCPUs (AMD EPYC)."]}